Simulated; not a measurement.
{"subject": "Diffusion of one Co adatom on Ru(0001) with W in a quarter of its top layer", "series": ["Adatoms on Ru(0001) with W in a quarter of its top layer, in which the adatom changes", "Co adatoms on Ru(0001), with a solute in a quarter of its top layer, in which the solute changes"], "substrate": "The cell has Ru₆₀W₄ and one adatom, in 10.79 × 10.79 Å at 60°, and is 21.9 Å high. It was cut from the hcp crystal (a = 2.697 Å in r²SCAN+rVV10, and r²SCAN+rVV10's c/a of 1.577), with close-packed rows along x, and its lowest 32 atoms are held. The added element's arrangement is a chosen model, p(2×2), and wasn't compared with others, such as mixed, clustered or misfitted ones. The clean slab was relaxed in each semilocal method, also from one random shake, which found nothing lower by over 0.02 eV. No other reconstruction was tried, whatever the real face does.", "method": {"r²SCAN+rVV10": "Plane-wave PAW in the DFT code, with a cutoff of 510 eV (the middle of a smooth one), 3 × 3 k-points centred on Γ, Gaussian smearing of 0.15 eV extrapolated to zero, and a dipole correction. Spin is collinear, with a free moment. Each site and saddle is converged to 0.03 eV/Å on DFT's own forces, and each saddle's DFT curvature along its path is negative or nearly zero, unless a doubt says otherwise. Forces had an SCF tolerance of 1e-6 eV an atom, which is looser than the default. Each energy had the default, and the program's search for lower electronic states.", "PBEsol": "Converged in the same way at its own lattice constant (-0.2%), with a cutoff of 420 eV. r²SCAN+rVV10's points didn't give its barriers, so it had a search of its own, from those paths.", "RPBE": "Converged in the same way at its own lattice constant (+1.4%), with a cutoff of 420 eV. r²SCAN+rVV10's points didn't give its barriers, so it had a search of its own, from those paths.", "search": "The learned potential PET-OMat-S v1.0.0, corrected to this case's 17 r²SCAN+rVV10 points, proposed the structures. From 9 unlike places it found 4 sites and traced 3 paths between sites, and 6 exchanges with one surface atom, of which DFT followed the lowest if it came within about 0.6 eV of the hops. Every energy here is DFT's, but which sites a saddle joins, and the stability of each point in other directions, rest on that corrected potential. An exchange that DFT didn't follow can still end far below the adatom's lowest site.", "left_out": "The energies have no zero-point or thermal part, and no spin–orbit coupling. The cell is neutral, and the surface has no defects but those named."}, "known_errors": ["No measurement on a strained, capped, alloyed or partly covered metal was compared. Against 87 measured barriers on flat faces, mostly of metals, r²SCAN+rVV10's median error is 26% (0.08 eV), more often too high than too low, which misses our mark of 20%. Between cases that share an adatom or a substrate and differ by over 0.1 eV, it has the right order in 169 of 186 pairs, with a mean error of 47% of the mean difference. The measurements have errors too, and those of different laboratories sometimes differ severalfold. On the 67 that all three have, the median errors are 25% in r²SCAN+rVV10, 26% in PBEsol and 19% in RPBE.", "Against 26 measured adsorption energies of metal atoms, nearly all on metals, r²SCAN+rVV10's median error is 26% (0.53 eV; always guessing the measured median gives 15%), and it binds too strongly in 21. That misses our mark of 10%.", "A harder search from other starts, begun on another potential, was made for 24 random cases of this sort. It changed none of 31 barriers by over 0.03 eV, and 2 more had a value in only one of the searches. Rearranged structures are only met by chance, and it met one over 0.1 eV below the usual search's lowest in 1 of those cases. In one its lowest site was 1.6 eV (20%) higher.", "In 15 random cases on flat metals, two more layers with a finer k-mesh and more vacuum changed barriers by a mean of 0.01 eV (2% of their mean size) and at most 0.03 eV, and adsorption energies by a mean of 0.04 eV (1% or less of their mean size) and at most 0.14 eV. In 1 case the larger cell gave no barrier. In one more the two cells' lowest sites were unlike structures, 2.8 eV apart.", "In 11 random cases on flat metals, a wider cell changed barriers by a mean of 0.01 eV (3% of their mean size) and at most 0.07 eV, and adsorption energies by a mean of 0.04 eV (1% of their mean size) and at most 0.11 eV. In one more the two cells' lowest sites were unlike structures, 1.1 eV apart."], "meanings": "An adsorption energy is from the clean slab and the free atom, and is negative where the atom binds. A barrier for hopping is the highest saddle on the lowest route that was found from the adatom's lowest site to a copy of it, less that site's energy. A structure counts as rearranged, and not as a site, if an atom of the slab has left its place, or if the adatom lies over 2 Å below where it would touch the slab from above (by covalent radii).", "energies_eV": {"barrier for hopping, in the easiest direction": {"r²SCAN+rVV10": 0.267, "PBEsol": 0.308, "RPBE": 0.25}, "adsorption energy": {"r²SCAN+rVV10": -4.195, "PBEsol": -4.913, "RPBE": -3.684}}, "agreement_between_methods": ["The barrier for hopping spans 0.058 eV among these 3 methods, or 21% of their mean size.", "The adsorption energy spans 1.229 eV among these 3 methods, or 29% of their mean size.", "They agree on the sign of each energy that more than one of them gives."], "rates_per_second": {"about": "At 25, 100, 250 and 400 °C, for crossing one copy of that saddle from the site that its barrier counts from, by transition-state theory with no tunnelling or recrossing. Every method takes r²SCAN+rVV10's prefactors, which treat the adatom alone, on a held slab, as a quantum harmonic oscillator. The prefactors haven't been checked against measurements, and an error of 0.1 eV in a barrier changes a rate 49-fold at 25 °C and 5.6-fold at 400 °C.", "hopping, in the easiest direction": {"prefactor": "2.6e12, 2.6e12, 2.6e12, 2.6e12 (from vibrations of 3.1, 3.1 and 5.9 THz at the site, and 3.6 and 5.9 THz across the saddle)", "r²SCAN+rVV10": "8.0e7, 6.4e8, 7.0e9, 2.6e10", "PBEsol": "1.6e7, 1.8e8, 2.8e9, 1.3e10", "RPBE": "1.6e8, 1.1e9, 1.0e10, 3.5e10", "fastest_over_slowest": "9.6, 6.1, 3.6, 2.7"}}, "routes_in_r²SCAN+rVV10": {"barrier for hopping, in the easiest direction": "Routes of this height span the whole plane. On the corrected potential one of them has 4 moves, of 1.3, 1.8, 1.8 and 1.3 Å, and advances by (-2.7, 4.7) Å."}, "sites_and_saddles_in_r²SCAN+rVV10": {"lowest site": {"place": "an hcp hollow (above an atom of the second layer)", "nearest_neighbours_A": "3 Ru at 2.43", "height_over_the_clean_slab's_outermost_atom_A": 1.85, "most_displaced_atom_of_the_slab": "Ru, by 0.06 Å", "adatom's_Bader_charge_e": 0.23, "adatom's_Hirshfeld_moment_muB": 2.29, "cell's_moment_muB": 3.9, "change_in_the_work_function_eV": -0.45, "atoms_around_the_adatom_A": "Co 0.00 0.00 0.00; Ru -1.39 -0.80 -1.83; Ru 1.39 -0.80 -1.83; Ru 0.00 1.60 -1.83; W 0.00 -3.11 -1.84; W -2.69 1.56 -1.84; W 2.69 1.56 -1.84; Ru 0.00 0.00 -3.91"}, "saddle of the hop": {"energy_over_the_lowest_site_eV": 0.267, "place": "0.2 Å from a bridge", "nearest_neighbours_A": "1 Ru at 2.36, 1 W at 2.47", "height_over_the_clean_slab's_outermost_atom_A": 1.94, "most_displaced_atom_of_the_slab": "W, by 0.07 Å", "adatom's_Bader_charge_e": 0.12, "adatom's_Hirshfeld_moment_muB": 2.12, "cell's_moment_muB": 3.37, "change_in_the_work_function_eV": -0.48, "adatom's_rough_share_of_the_motion_along_the_path": 0.98, "atoms_around_the_adatom_A": "Co 0.00 0.00 0.00; Ru 0.81 1.04 -1.96; W -0.60 -1.41 -1.93; Ru -1.89 0.98 -1.89; Ru 2.11 -1.35 -1.90; Ru -0.57 3.31 -1.94; Ru -3.27 -1.37 -1.94; Ru 3.50 0.98 -1.94; Ru 0.78 -0.59 -4.02"}, "other site 1": {"energy_over_the_lowest_site_eV": 0.032, "place": "an hcp hollow (above an atom of the second layer)", "nearest_neighbours_A": "2 Ru at 2.41, 1 W at 2.51", "height_over_the_clean_slab's_outermost_atom_A": 1.86, "most_displaced_atom_of_the_slab": "W, by 0.06 Å", "adatom's_Bader_charge_e": 0.11, "adatom's_Hirshfeld_moment_muB": 2.1, "cell's_moment_muB": 3.64, "change_in_the_work_function_eV": -0.41, "atoms_around_the_adatom_A": "Co 0.00 0.00 0.00; Ru 1.29 -0.87 -1.84; Ru -0.11 1.56 -1.84; W -1.50 -0.86 -1.83; Ru 2.60 1.50 -1.85; Ru -0.09 -3.17 -1.84; Ru -2.79 1.50 -1.84; Ru -0.11 -0.06 -3.93"}}, "in_the_other_searches": {"PBEsol": {"lowest site": {"place": "an hcp hollow (above an atom of the second layer)", "nearest_neighbours_A": "2 Ru at 2.35, 1 W at 2.38", "size_of_the_adatom's_moment_muB": 1.56}, "saddle of the easiest hop": {"place": "0.2 Å from a bridge", "nearest_neighbours_A": "1 Ru at 2.29, 1 W at 2.32", "size_of_the_adatom's_moment_muB": 1.63}}, "RPBE": {"lowest site": {"place": "an hcp hollow (above an atom of the second layer)", "nearest_neighbours_A": "2 Ru at 2.41, 1 W at 2.44", "size_of_the_adatom's_moment_muB": 1.78}, "saddle of the easiest hop": {"place": "0.2 Å from a bridge", "nearest_neighbours_A": "1 Ru at 2.35, 1 W at 2.40", "size_of_the_adatom's_moment_muB": 1.83}}}, "clean_surface": {"work_function_eV": {"r²SCAN+rVV10": 5.21, "PBEsol": 5.2, "RPBE": 4.87}, "top_layer's_d_band_centre_from_the_Fermi_level_eV": {"r²SCAN+rVV10": {"Ru": -1.48, "W": -0.19}}}, "free_atom": {"moment_muB": {"r²SCAN+rVV10": 3.0, "PBEsol": 3.0, "RPBE": 3.0}}, "run_times": ["r²SCAN+rVV10 relaxation of a bulk metal in the DFT code (2 atoms): 12 s on 8 vCPUs (AMD EPYC).", "r²SCAN+rVV10 relaxation of a clean slab (64 atoms): 611 s on 16 vCPUs (AMD EPYC).", "search for sites and paths on the learned potential PET-OMat-S v1.0.0 (65 atoms): 232 s on 8 vCPUs (AMD EPYC).", "r²SCAN+rVV10 single points that steer the search in the DFT code, 4 runs (65 atoms): 309 to 1,312 s each on 16 vCPUs (AMD EPYC, AMD EPYC 9755, Intel Xeon, Intel Xeon 6975P-C).", "search for sites and paths on the learned potential PET-OMat-S v1.0.0, corrected to the DFT points so far, 9 runs (65 atoms): 107 to 678 s each on 8 vCPUs (AMD EPYC).", "r²SCAN+rVV10 points that settle a minimum, and its search for lower states, in the DFT code, 2 runs (65 atoms): 632 to 1,509 s each on 16 vCPUs (AMD EPYC).", "r²SCAN+rVV10 points that settle a saddle, and its search for lower states, in the DFT code, 2 runs (65 atoms): 1,260 to 3,637 s each on 16 vCPUs (AMD EPYC, Intel Xeon).", "r²SCAN+rVV10 single point of a clean slab, with the search for lower states, in the DFT code (64 atoms): 1,599 s on 16 vCPUs (AMD EPYC 9755).", "r²SCAN+rVV10 states of a free atom in the DFT code (1 atoms): 152 s on 8 vCPUs (AMD EPYC).", "r²SCAN+rVV10 single points for the adatom's vibrations in the DFT code, 2 runs (65 atoms): 1,126 to 1,823 s each on 16 vCPUs (AMD EPYC 9755, Intel Xeon 6975P-C).", "PBEsol relaxation of a bulk metal in the DFT code (2 atoms): 8 s on 8 vCPUs (AMD EPYC).", "PBEsol relaxation of a clean slab, 2 runs (64 atoms): 49 to 287 s each on 16 vCPUs (AMD EPYC, Intel Xeon).", "PBEsol single point of a clean slab, with the search for lower states, in the DFT code (64 atoms): 275 s on 16 vCPUs (AMD EPYC).", "PBEsol states of a free atom in the DFT code (1 atoms): 26 s on 8 vCPUs (AMD EPYC).", "PBEsol points that settle a minimum, and its search for lower states, in the DFT code, 2 runs (65 atoms): 539 to 715 s each on 16 vCPUs (Intel Xeon).", "PBEsol points that settle a saddle, and its search for lower states, in the DFT code, 3 runs (65 atoms): 305 to 464 s each on 16 vCPUs (AMD EPYC, Intel Xeon).", "PBEsol single points that steer the search in the DFT code, 2 runs (65 atoms): 84 to 182 s each on 16 vCPUs (AMD EPYC 9755, Intel Xeon 6975P-C).", "RPBE relaxation of a bulk metal in the DFT code (2 atoms): 8 s on 8 vCPUs (AMD EPYC).", "RPBE relaxation of a clean slab, 2 runs (64 atoms): 21 to 443 s each on 16 vCPUs (AMD EPYC).", "RPBE single point of a clean slab, with the search for lower states, in the DFT code (64 atoms): 424 s on 16 vCPUs (AMD EPYC).", "RPBE states of a free atom in the DFT code (1 atoms): 30 s on 8 vCPUs (AMD EPYC).", "RPBE points that settle a minimum, and its search for lower states, in the DFT code, 2 runs (65 atoms): 344 to 547 s each on 16 vCPUs (Intel Xeon).", "RPBE points that settle a saddle, and its search for lower states, in the DFT code, 3 runs (65 atoms): 435 to 621 s each on 16 vCPUs (AMD EPYC, Intel Xeon).", "RPBE single points that steer the search in the DFT code, 2 runs (65 atoms): 67 to 166 s each on 16 vCPUs (AMD EPYC, Intel Xeon)."]}